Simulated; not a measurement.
{"formula": "Mg2WCo5B2", "space_group": "P4/mbm", "property": "magnetic ground state among collinear orders", "method": {"name": "r²SCAN", "program": "dft", "known_error": "On metals of V to Ni other than oxides and halides in our tests, it told rightly whether a magnet has a net moment or is an antiferromagnet in 82 of 96, made strong magnets' net moments 14% too large on average, and gave moments to 13 of 22 that have no magnetic order. Its competing phases and elements may have used any of our builds. Put on one zero, their energies agreed within 0.13 meV per atom in nine of ten, but about one magnetic run in fifty ended in another state."}, "notes": ["The moments are spins alone, and a site's is that within a sphere whose radius is about 0.4 of its atom's shortest bond.", "A label such as Co1 counts that element's sites, in the structure's order.", "The values with spin–orbit coupling rest on a further run, with no atom moved and the spins started along c. All the others leave it out.", "r²SCAN puts the magnetic metals Cr, Fe and Co too low in energy beside many of their compounds, so one that has been made can seem unstable, most of all where that element is among its competing phases.", "Plain r²SCAN's moments in the antiferromagnetic metals that we tested were about right where the measured ones are large, but 1 to 2 μB too high where those are about 2 μB or less. Plain r²SCAN also gives moments, small or large, to many metals that have no magnetic order."], "caution": "Some of these results are doubtful; see the notes after them.", "values": {"magnetic_order": "antiferromagnetic", "kind_of_order_is_decided_in_this_method": true, "net_moment_μB_per_formula_unit": 0.0, "site_moments_μB": {"Co1": [0.13, -0.13], "Co2": [0.72, -0.72]}, "with_spin_orbit": {"sizes_of_spin_moments_μB": {"Co": {"from": 0.13, "to": 0.73}}}, "without_it_on_the_same_k_points": {"sizes_of_spin_moments_μB": {"Co": {"from": 0.13, "to": 0.74}}}, "list_of_orders": [{"order": "spins opposed in half of the Co1–Co2 pairs at 2.51 Å, none of the Co2–Co2 pairs at 2.82 Å and none of the Co1–Co1 pairs at 6.24 Å", "energy_meV_per_magnetic_atom": -5.4}, {"order": "spins opposed in half of the Co1–Co2 pairs at 2.51 Å, none of the Co2–Co2 pairs at 2.82 Å and all of the Co1–Co1 pairs at 6.24 Å", "energy_meV_per_magnetic_atom": -5.2}, {"order": "spins opposed in all of the Co1–Co2 pairs at 2.51 Å, none of the Co2–Co2 pairs at 2.82 Å and none of the Co1–Co1 pairs at 6.24 Å", "energy_meV_per_magnetic_atom": 0}, {"order": "the ground state's order (spins opposed in all of the Co2–Co2 pairs at 2.82 Å)", "energy_meV_per_magnetic_atom": 9.5}]}, "structure": {"cell": {"a": 8.967, "c": 2.747}, "sites": [["Mg", "4g", 0.1786, 0.6786, 0], ["W", "2a", 0, 0, 0], ["Co", "2c", 0, 0.5, 0.5], ["Co", "8j", 0.0673, 0.2248, 0.5], ["B", "4g", 0.3824, 0.8824, 0]], "relaxed_in": "r²SCAN", "starting_structure": "a calculated one from the Alexandria database"}, "ground_state": {"method": "r²SCAN", "program": "dft", "energy_above_hull_meV_per_atom": 110}, "notes_on_the_results": {"notes": ["By their coarse meshes of k-points, the list's energies can be several meV off.", "Spins are parallel out to 2.64 Å, and opposed in all of the Co2–Co2 pairs at 2.75 Å and in none at 2.98 Å. The spins form alternating (001) layers, 2.7 Å apart.", "This is the lowest state found from 78 collinear starts. The list's distances and energies, per magnetic atom, are from rougher runs with fewer k-points, on the structure relaxed from parallel spins. With the two compared states relaxed and with the full k-points, this state lies 7.3 meV per magnetic atom below the state that parallel spins led to. The order that is lowest in the list ends 3.0 meV per magnetic atom above this one. Some spins of a parallel start turned over by themselves, so there is no relaxed parallel state to compare with. The list leaves out further states, from +2.7 up. The atoms that count as magnetic here are 4/5 of the Co.", "This order ends lower than in the list, after a relaxation that strains the crystal by up to 2.5%."]}}